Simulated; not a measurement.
{"formula": "CoFe2O4", "space_group": "Imma", "property": "the elastic constants, and the bulk, shear and Young's moduli", "method": {"name": "small strains, starting from the crystal as relaxed in vdW-DF3-opt2", "program": "VASP 6.6.1", "run_in": "vdW-DF3-opt2", "as_run": ["VASP strained the relaxed crystal, in vdW-DF3-opt2."], "in_general": "The cell is strained slightly along each independent direction, its atoms are relaxed, and the elastic constants are read from the stresses, in the ground state's own method and magnetic order. The moduli are Hill's means for a dense polycrystal at 0 K. They say how a perfect crystal gives at first, and nothing of when it yields or breaks. Our DFT code, VASP or ABINIT gives the forces and stresses, and our own scripts fit the constants to them. Outside our DFT code they also relax the atoms, and they correct VASP's stress for its cutoff.", "caveats": ["The ground state's runs didn't search the filling of the open d or f shell, so a state of lower energy, perhaps with a gap, may have been missed.", "The real crystal is a cubic spinel that is mostly inverse, with Co and Fe mixed on the octahedral sites. This is an ordered model of the wholly inverse one, in Imma, whose a and b axes lie at 45° to the cube's."]}, "notes": ["VASP strained the relaxed crystal, in vdW-DF3-opt2."], "structure": {"cell": {"a": 5.741, "b": 5.866, "c": 8.194}, "sites": [["Co", "4a", 0, 0, 0], ["Fe", "4c", 0.25, 0.25, 0.25], ["Fe", "4e", 0, 0.25, 0.629], ["O", "8h", 0, 0.0083, 0.2398], ["O", "8i", 0.226, 0.25, 0.0062]], "relaxed_in": "vdW-DF3-opt2", "starting_structure": "a guess, made by putting its elements into the structure of NiFe2O4 from the Materials Project"}, "values": {"bulk_modulus_in_GPa": null, "shear_modulus_in_GPa": null, "Young's_modulus_in_GPa": null}, "notes_on_the_results": {"notes": ["Stiffness: no result. A strained cell's calculation didn't finish."]}, "run_times": {"this_calculation": ["The learned potential PET-OMat, finite-difference Hessian to precondition DFT's relaxation, 3 runs (14 atoms): 10 s each on 4 vCPUs (AMD EPYC), summing to 30 s.", "VASP, vdW-DF3-opt2 relaxation in a fixed cell for the elastic constants, 2 runs (14 atoms, 10×10×10 k-mesh, spin-polarised, 6 steps): 2.0 to 3.2 h each on 16 vCPUs (AMD EPYC).", "VASP, vdW-DF3-opt2 relaxation in a fixed cell for the elastic constants, unfinished (14 atoms, 10×10×10 k-mesh, spin-polarised): 11 h on 16 vCPUs (AMD EPYC).", "Together these used 255 vCPU-hours."]}}